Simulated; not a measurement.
{"formula": "Ba3Zn9In2", "space_group": "Immm", "property": "electric field gradients and quadrupole couplings", "method": {"name": "r²SCAN", "program": "dft", "known_error": "In our tests on 74 crystals, 83 quadrupole couplings of various elements lay typically 10% from the measured ones, and within 25% four times in five, though small ones can be far off."}, "notes": ["The gradients are for atoms at rest. Vzz is the tensor's principal value of largest size. A coupling is the size of eQVzz/h, for the isotope's tabulated quadrupole moment Q (Stone, IAEA, INDC(NDS)-0833, 2021). A site's number counts its element's sites in the structure's order.", "Spin–orbit coupling is left out, which can move the gradients at and beside In. In our tests it moved some heavy elements' by next to nothing, and Bi's in Bi₂Se₃ by over half."], "caution": "Some of these results are doubtful; see the notes after them.", "values": {"sites": {"Ba1": {"Vzz_1e21_V_per_m2": -7.07, "asymmetry": 0.23, "isotope": "137Ba", "quadrupole_coupling_size_MHz": 40.4, "highest_NQR_line_MHz": 20.4}, "Ba2": {"Vzz_1e21_V_per_m2": -0.47, "asymmetry": 0.01, "isotope": "137Ba", "quadrupole_coupling_size_MHz": 2.66, "highest_NQR_line_MHz": 1.33}, "Zn1": {"Vzz_1e21_V_per_m2": -1.96, "asymmetry": 0.61, "isotope": "67Zn", "quadrupole_coupling_size_MHz": 5.77, "highest_NQR_line_MHz": 1.63}, "Zn2": {"Vzz_1e21_V_per_m2": 5.6, "asymmetry": 0.29, "isotope": "67Zn", "quadrupole_coupling_size_MHz": 16.5, "highest_NQR_line_MHz": 4.87}, "Zn3": {"Vzz_1e21_V_per_m2": 5.27, "asymmetry": 0.34, "isotope": "67Zn", "quadrupole_coupling_size_MHz": 15.6, "highest_NQR_line_MHz": 4.57}, "In": {"Vzz_1e21_V_per_m2": -2.01, "asymmetry": 0.91, "Vzz_axis": "along c", "isotope": "115In", "quadrupole_coupling_size_MHz": 37.5, "highest_NQR_line_MHz": 5.81}}}, "structure": {"cell": {"a": 4.678, "b": 9.29, "c": 15.031}, "sites": [["Ba", "2a", 0, 0, 0], ["Ba", "4i", 0, 0, 0.289], ["Zn", "2d", 0.5, 0, 0.5], ["Zn", "8l", 0, 0.2804, 0.1343], ["Zn", "8l", 0, 0.3581, 0.3456], ["In", "4h", 0, 0.1791, 0.5]], "relaxed_in": "r²SCAN", "starting_structure": "a guess, made by putting other elements into a known structure and scaling its cell"}, "ground_state": {"method": "r²SCAN", "program": "dft", "energy_above_hull_meV_per_atom": 145, "magnetic_order": "none"}, "notes_on_the_results": {"notes": ["At In, a coarser mesh of k-points changes the gradient by 11%.", "By Löwdin's projections, In's p orbital along the axis of Vzz holds 1.01 electrons, and the two across it 0.93 each on average. These counts move charge from anions to cations, so they compare only between sites with like neighbours, and to about 0.03 electron. In our tests an imbalance of under 0.2 electron followed the gradient poorly.", "At Ba1, Ba2, Zn1, Zn2 and Zn3, a coarser mesh of k-points may change the gradient by up to a quarter, or by 0.04 × 10²¹ V/m² where it is small.", "Where the asymmetry is near 1, Vzz's sign and axis say little."]}, "run_times": {"this_property": ["r²SCAN single point with electric field gradients, 2 runs (14 atoms): 16 s (288 k-points) and 29 s (675 k-points) on 16 vCPUs.", "r²SCAN single point (14 atoms, 288 k-points): 14 s on 16 vCPUs (AMD EPYC).", "Together these used 16 vCPU-minutes."]}}